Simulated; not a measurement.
{"series": "Loss of X from B(OH)2X as a radical, in the gas", "what_changes": "the ligand X", "about": "These values are gathered from the members' own records, and the series may have further members that aren't given here. A pair of members is compared in the methods that have both. The methods disagree on it if two put it in opposite orders, each by more than any stated margin, and it's otherwise too close to tell if one is within that margin. Signs are counted likewise. A percentage is null where the mean size is within the margin. Agreement between methods doesn't show that they're right.", "quantities": [{"quantity": "the reaction's enthalpy at 298 K, in kJ/mol", "methods_and_checks": ["Single points, in Gaussian bases, on PBE0-D3(BJ) structures, with shared vibrational and spin–orbit terms. CCSD(T) is in a triple-zeta basis, with MP2's correction to quadruple zeta. A member may never have been made. The check that follows covers only the members that are marked as within it. On 36 measured main-group bond enthalpies (nearly all to H, halogens or alkyls, and none of them to Ga or In), ωB97M-V is off by a mean of 10 kJ/mol (3.1%), and passes the marks that were set beforehand."], "members": [{"member": "BMe(OH)2 (X = Me)", "ωB97M-V": 447.5, "PBE0-D3(BJ)": 428.9, "r²SCAN-D4": 407.8, "ωB97M(2)": 445.0, "CCSD(T)": 437.2}, {"member": "BF(OH)2 (X = F)", "ωB97M-V": 705.2, "PBE0-D3(BJ)": 683.0, "r²SCAN-D4": 684.5, "ωB97M(2)": 698.9, "CCSD(T)": 701.6}, {"member": "BCl(OH)2 (X = Cl)", "ωB97M-V": 516.4, "PBE0-D3(BJ)": 502.3, "r²SCAN-D4": 497.9, "ωB97M(2)": 509.8, "CCSD(T)": 503.5}, {"member": "B(NMe2)(OH)2 (X = NMe2, dimethylamido)", "ωB97M-V": 491.0, "PBE0-D3(BJ)": 469.0, "r²SCAN-D4": 449.8, "ωB97M(2)": 492.1, "CCSD(T)": 488.6}, {"member": "B(OH)3 (X = OH, hydroxo)", "ωB97M-V": 617.7, "PBE0-D3(BJ)": 596.8, "r²SCAN-D4": 589.1, "ωB97M(2)": 615.5, "CCSD(T)": 613.5}], "agreement": {"margin": 4.0, "all methods": {"on_each_member's_sign": {"agree": 5, "disagree": 0}, "on_each_pair's_order": {"agree": 10, "disagree": 0}}, "PBE0-D3(BJ) against ωB97M-V": {"on_each_member's_sign": {"agree": 5, "disagree": 0}, "on_each_pair's_order": {"agree": 10, "disagree": 0}, "mean_difference": -19.6, "mean_absolute_difference_as_percent_of_the_mean_size": 3.5, "mean_absolute_difference_in_changes_between_members_as_percent_of_their_mean_size": 3.1}, "r²SCAN-D4 against ωB97M-V": {"on_each_member's_sign": {"agree": 5, "disagree": 0}, "on_each_pair's_order": {"agree": 10, "disagree": 0}, "mean_difference": -29.7, "mean_absolute_difference_as_percent_of_the_mean_size": 5.4, "mean_absolute_difference_in_changes_between_members_as_percent_of_their_mean_size": 10.0}, "ωB97M(2) against ωB97M-V": {"on_each_member's_sign": {"agree": 5, "disagree": 0}, "on_each_pair's_order": {"agree": 10, "disagree": 0}, "mean_difference": -3.3, "mean_absolute_difference_as_percent_of_the_mean_size": 0.7, "mean_absolute_difference_in_changes_between_members_as_percent_of_their_mean_size": 3.0}, "CCSD(T) against ωB97M-V": {"on_each_member's_sign": {"agree": 5, "disagree": 0}, "on_each_pair's_order": {"agree": 10, "disagree": 0}, "mean_difference": -6.68, "mean_absolute_difference_as_percent_of_the_mean_size": 1.2, "mean_absolute_difference_in_changes_between_members_as_percent_of_their_mean_size": 4.3}}}, {"quantity": "the length of the bond that breaks, in Å", "methods_and_checks": ["Relaxed in PBE0-D3(BJ), in the DFT code. On 33 measured gas-phase bond lengths, PBE0-D3(BJ) is off by a mean of 0.009 Å (0.5%), and passes the marks that were set beforehand."], "members": [{"member": "BMe(OH)2 (X = Me)", "PBE0-D3(BJ)": 1.57}, {"member": "BF(OH)2 (X = F)", "PBE0-D3(BJ)": 1.333}, {"member": "BCl(OH)2 (X = Cl)", "PBE0-D3(BJ)": 1.788}, {"member": "B(NMe2)(OH)2 (X = NMe2, dimethylamido)", "PBE0-D3(BJ)": 1.414}, {"member": "B(OH)3 (X = OH, hydroxo)", "PBE0-D3(BJ)": 1.366}]}]}